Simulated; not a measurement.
{"formula": "Ca2UH8", "space_group": "Immm", "property": "a calculation that gave no result", "of": {"calculation": "harmonic phonons", "settings": {"functional": "r2SCAN", "listed": true}}, "method": {"name": "harmonic phonons, for the crystal as relaxed in r²SCAN", "program": "dft"}, "notes": ["The remaining notes are on the crystal's structure and ground state.", "A partly filled 5f shell has several states in r²SCAN, and a calculation can end in one that is up to 0.1 eV per atom above the lowest, with another gap and another ranking of the magnetic orders.", "The ground state's moments on uranium are the spins alone, without the orbital moments that spin–orbit coupling brings. The real moments on uranium, and their order, may be quite different, or they may vanish.", "r²SCAN puts the filled 5f levels of uranium too high and the empty ones too low, so the real gap may be much wider than r²SCAN's.", "With spin–orbit coupling a gap in r²SCAN is usually too narrow, so it needn't be nearer the real one than the gap without.", "r²SCAN can choose the wrong magnetic order, or give one to a crystal that really has none."], "caution": "The crystal's structure or ground state is in some doubt; see the notes after the results.", "structure": {"cell": {"a": 3.569, "b": 5.565, "c": 11.068}, "sites": [["Ca", "4i", 0, 0, 0.3218], ["U", "2a", 0, 0, 0], ["H", "4h", 0, 0.2344, 0.5], ["H", "4j", 0.5, 0, 0.1368], ["H", "8l", 0, 0.2585, 0.152]], "relaxed_in": "r²SCAN", "starting_structure": "a calculated one from the Alexandria database"}, "ground_state": {"method": "r²SCAN", "program": "dft", "energy_above_hull_meV_per_atom": 0, "magnetic_order": "antiferromagnetic"}, "notes_on_the_results": {"notes": ["It was stopped before it finished.", "The remaining notes are on the crystal's structure and ground state.", "In its magnetic order, a distortion shifts atoms by up to 0.03 Å, which is averaged out in the structure that is given."]}, "run_times": {"this_calculation": ["r²SCAN single point, 221 runs (spin-polarised): from 2.6 min (44 atoms, 192 k-points) to 1.7 h (88 atoms, 96 k-points) on 16 vCPUs, summing to 102 h.", "r²SCAN single point, 26 runs (spin-polarised): from 6.8 min to 64 min (both of those: 88 atoms, 96 k-points) on 32 vCPUs, summing to 11 h.", "r²SCAN single point, with its SCF unconverged, 14 runs (spin-polarised): from 23 min (44 atoms, 192 k-points) to 70 min (88 atoms, 96 k-points) on 16 vCPUs (Intel Xeon), summing to 11 h.", "PBEsol+U single point (44 atoms, 24 k-points, spin-polarised): 22 s on 16 vCPUs (Intel Xeon).", "Together these used 2168 vCPU-hours."]}}